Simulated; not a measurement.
{"formula": "SrAu8Bi3", "space_group": "P3m1", "property": "plasma frequency and Fermi velocity", "method": {"name": "r²SCAN", "program": "The DFT code and BoltzTraP2 26.3.1", "known_error": "In our tests on 28 metals, its plasma frequencies missed the measured ones by 13% in the median and were mostly too high, most of all in the magnets Fe and FeSn, at 1.7 and 2.6 times the measured."}, "notes": ["BoltzTraP2 interpolated the bands from 264 irreducible k-points. The sums over the Fermi surface are at 300 K, without spin–orbit coupling. The plasma frequency is Drude's, unscreened. All electrons are taken to have one mean free path λ, which isn't calculated. Correlations that make electrons heavier are left out."], "caution": "The crystal's structure or ground state is in some doubt; see the notes after the results.", "structure": {"cell": {"a": 5.717, "c": 9.331}, "sites": [["Sr", "1a", 0, 0, 0], ["Au", "1b", "1/3", "2/3", 0.066], ["Au", "1b", "1/3", "2/3", 0.5688], ["Au", "3d", 0.165, 0.835, 0.3147], ["Au", "3d", 0.5023, 0.4977, 0.821], ["Bi", "1a", 0, 0, 0.599], ["Bi", "1c", "2/3", "1/3", 0.1529], ["Bi", "1c", "2/3", "1/3", 0.534]], "relaxed_in": "r²SCAN", "starting_structure": "a calculated one from the Alexandria database"}, "values": {"plasma_frequency_eV": 3.07, "rms_fermi_velocity_1e5_m_per_s": 6.37, "resistivity_times_mean_free_path_1e-16_ohm_m2": 34.5, "lowest_plasma_frequency_eV": 2.6, "highest_plasma_frequency_eV": 3.28, "resistivity_times_mean_free_path_along_best_axis_1e-16_ohm_m2": 30.2, "resistivity_times_mean_free_path_along_worst_axis_1e-16_ohm_m2": 48.2}, "ground_state": {"method": "r²SCAN", "program": "dft", "energy_above_hull_meV_per_atom": 53, "magnetic_order": "none"}, "notes_on_the_results": {"notes": ["The plasma frequency is 3.28 eV in the ab plane and 2.60 along c, with a root mean square of 3.07. On their own k-mesh, these sums have 0.20 states per eV and atom at the Fermi level.", "The resistivity times λ is 30.2 × 10⁻¹⁶ Ω m² in the ab plane and 48.2 along c, with a harmonic mean of 34.5.", "The remaining notes are on the crystal's structure and ground state.", "Another structure of this formula, one from Alexandria in space group R3m, lies 16 meV per atom below the crystal.", "Spin–orbit coupling takes the ground state's density of states at the Fermi level from 0.21 to 0.27 per eV per atom."]}, "run_times": {"this_property": ["r²SCAN single point with band energies, 5 runs (12 atoms, 240 k-points): from 18 s (bands at 40 k-points) to 1.7 min (bands at 320 k-points) on 16 vCPUs (Intel Xeon), summing to 4.7 min.", "BoltzTraP2, band interpolation and Boltzmann transport, 3 runs (12 atoms, 4 bands): from 3 s (40 irreducible k-points) to 4 s (264 irreducible k-points) on 4 vCPUs (Intel Xeon), summing to 10 s.", "Together these used 76 vCPU-minutes."]}}